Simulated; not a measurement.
{"material": "rutile TiO₂ with 2 Sc for Ti and 2 interstitial H in 8 formula units, in the lowest arrangement found, stress-free", "wanted": "its permittivity, soft modes and gap, as a capacitor's dielectric", "series": ["rutile TiO₂ with 2 M for Ti and 2 interstitial H in 8 formula units, in the lowest arrangement found, stress-free: M changes", "rutile TiO₂ with 2 Sc for Ti in 8 formula units, made neutral, in the lowest arrangement found, stress-free: what makes it neutral changes", "rutile TiO₂ with n times 1 Sc for Ti and 1 interstitial H, in the lowest arrangement found, stress-free: the share changes"], "method": "Plane-wave PAW DFT in VASP 6.6.1 (a patched build, r10), at 0 K and without spin, in a neutral periodic cell, Ti₆Sc₂H₂O₁₆. It has a cutoff of 600 eV, mostly the GW potentials, a correction for Pulay stress, and 16 k-points, moved a quarter of a step off Γ. The learned potential PET-MAD relaxed all 264 distinct arrangements of the added and missing atoms. It then searched for distortions from 222 shaken starts, and PBEsol relaxed its lowest 6 minima and went on from the lowest. The arrangements had two searches, of which the second and longer favoured symmetric ones, and replaced the first only if PBEsol put it 3 meV per formula unit lower. As the cell repeats, its added Sc atoms form endless rows of sites under 4.7 Å apart. Each functional relaxed the atoms and the lattice itself, and went on downhill wherever a vibration at Γ was unstable, alone or with a strain, whose stiffness was taken from the learned potential. So only distortions with this cell's period were tried. Force constants are by central differences: along all 75 directions in PBEsol, and along the soft and polar ones (12 in r²SCAN+rVV10 and 14 in the LDA) in the others, with PBEsol's between the rest. Optical permittivities and Born charges are by perturbation theory, which VASP doesn't have for meta-GGAs. So each permittivity that is labelled r²SCAN+rVV10 has that functional's structure and forces, but PBEsol's optical part and Born charges on that structure. For fields of 1 MV/cm, the atoms are relaxed at fixed strain under the field's forces on their zero-field Born charges, with the symmetry that the field leaves. Gaps are on a finer mesh through Γ. A hybrid's is for the r²SCAN+rVV10 structure, as PBEsol's gap there plus the hybrid's change from it on a coarse mesh. The dielectric-dependent hybrid is PBE0 with its share of exact exchange set to 1 over PBEsol's mean optical permittivity there.", "definitions": "Permittivities are relative and at fixed strain, for one domain with classical ions at 0 K, and have no part from moving walls, hopping defects or carriers. a, b and c are the conventional axes of the ideal rutile structure, as this cell deforms them. Where it shears them, values along a, b and c are along the three perpendicular directions that lie nearest to them. A mean is a third of the trace. A numerical range is for every force constant being 0.1 eV/Å² stiffer or softer, and a permittivity is given as over a value where a direction that carries a dipole is too flat to resolve. The permittivity between two fields is the change in electric displacement over the change in field, each applied to the relaxed cell. An axis's soft mode is the lowest transverse vibration that gives at least a tenth of the ions' permittivity along it, or else the one that gives most. Where several give about a tenth, a slight change in the forces can change which that is. A negative frequency is an imaginary one. A polar distortion is one that allows a polarisation which the ions on their ideal sites wouldn't, and may be only a dopant's off-centring. Shifts are from the nearest ideal sites, less the anions' mean shift. Their polarisation has no part from the electrons, and includes that of the atoms that move around a dopant or vacancy, which isn't ferroelectricity. Space groups hold within 0.012 Å, and coordinations are Hoppe's effective ones. A cell's framework is the bonds of the cations on Ti's sites, up to 1.3 times each one's mean length. The cell counts as its phase while it keeps most of the ideal framework's bonds, gains few others, and keeps roughly its shape, so it may be tilted, distorted, or rebuilt around a dopant.", "known_errors": ["Against measurements, where the first method is judged by marks that were set beforehand. In these checks alone, a cell with any polar distortion counts as having a 1/ε of 0, since none of the measured crystals is ferroelectric.", "1/ε of rutile, anatase, SnO₂ and GeO₂ at room temperature, in r²SCAN+rVV10, PBEsol and the LDA: 7 values are off by a mean 27%, 31% and 21%, or with signs −23%, −31% and −19% (mark 20%). That misses.", "1/ε of rutile, titanates and BaZrO₃ under 50 K, in r²SCAN+rVV10, PBEsol and the LDA: 6 values are off by a mean 32%, 49% and 31%, or with signs −27%, −49% and −2.7% (mark 20%). That misses.", "1/ε between undoped oxides or their axes, in r²SCAN+rVV10, PBEsol and the LDA: 20 changes are off by 23%, 24% and 26% of their mean size (mark 50%); the sign is right in 20, 20 and 20 of 20 (mark 80%). That passes. Scored again afterwards, with each polar cell's own permittivity: 20 changes are off by 24%, 26% and 26% of their mean size; the sign is right in 20, 19 and 20 of 20.", "1/ε with doping or alloying, in rutile, perovskites and MgO, where Al in rutile has only a sign, in r²SCAN+rVV10, PBEsol and the LDA: 7 changes are off by 132%, 122% and 136% of their mean size (mark 50%); the sign is right in 8, 5 and 7 of 10 (mark 80%). That misses. Scored again afterwards, with each polar cell's own permittivity: 7 changes are off by 62%, 72% and 63% of their mean size; the sign is right in 8, 6 and 7 of 10.", "SrTiO₃'s permittivity between ±1 MV/cm at room temperature, from a fit that is probably extrapolated, and which of two directions in rutile a field lowers more, in r²SCAN+rVV10, PBEsol and the LDA: 1 value is off by 39%, 54% and 17%, or with signs 39%, 54% and 17% (mark 30%); the sign is right in 1, 1 and 1 of 1 (mark 100%). That misses.", "Undoped oxides' soft modes at room temperature, in r²SCAN+rVV10, PBEsol and the LDA: 11 values are off by a mean 17%, 27% and 15%, or with signs −14%, −27% and −9% (mark 15%). That misses.", "Undoped oxides' lattice constants at room temperature, in r²SCAN+rVV10, PBEsol and the LDA: 12 values are off by a mean 0.2%, 0.3% and 1.2%, or with signs −0.2%, −0.3% and −1.2% (mark 0.5%). That passes.", "Undoped oxides' optical permittivity, which for the first method is PBEsol's on its structure, in r²SCAN+rVV10, PBEsol and the LDA: 7 values are off by a mean 15%, 16% and 15%, or with signs 15%, 16% and 15% (mark 10%). That misses.", "Undoped oxides' gaps, mostly optical ones, in HSE06, the dielectric-dependent hybrid, r²SCAN+rVV10, PBEsol and the LDA: 18 values are off by a mean 8%, 6%, 29%, 42% and 40%, or with signs −2.6%, 3.0%, −29%, −42% and −40% (mark 10%); 11 changes are off by 38%, 20%, 38%, 48% and 43% of their mean size (mark 50%); the sign is right in 10, 11, 10, 9 and 10 of 11 (mark 80%). That passes.", "Undoped rutile TiO₂ is much too soft here. Its permittivity in r²SCAN+rVV10 is about 270 along a and 440 along c, against a measured 90 and 167 at room temperature, and 115 and 251 at 4 K (Samara and Peercy). So it probably turns polar too readily with strain or dopants. In PBEsol even the stress-free crystal distorts, by its vibration at (½, ½, ¼), which the real one doesn't.", "A ferroelectric cell's permittivity is that of one frozen domain. So a dopant or strain that makes it more polar can lower it here, and yet raise it at room temperature, by bringing the Curie point nearer. No such permittivity has a check against measurements.", "A finer k-mesh moved a soft mode's force constant by up to 0.1 eV/Å² in rutile, anatase and SrTiO₃, which is about 3% of a permittivity of 100, and 30% of one of 1,000. Equivalent axes can differ by as much. Four cases were repeated whole on finer meshes, which moved their gaps by under 1%.", "In the first 63 repeats in Quantum ESPRESSO, with other potentials, PBEsol's 1/ε differed by a median 3%. Soft crystals differed more: KTaO₃'s permittivity was about 330 here and 2,500 there, and BaO's 109 and 75.", "A doped cell is one arrangement, and not an average over them. So the arrangement, and the cell's shape, can decide the sign of a change, and of a trend with the share.", "The learned potential slightly favours polar forms. Of the first 135 cells that were searched again from another seed, two ended lower, by 1 and 4 meV per formula unit. "], "static_permittivity_along_a_b_c": {"r²SCAN+rVV10": [41.5, 41.5, 42.9], "PBEsol": [43.0, 43.4, 47.3], "LDA": [44.1, 49.3, 46.5]}, "mean_static_permittivity": {"r²SCAN+rVV10": 42.0, "PBEsol": 44.6, "LDA": 46.6}, "principal_static_permittivities": {"r²SCAN+rVV10": [38.2, 40.2, 47.5], "PBEsol": [40.4, 41.2, 52.1], "LDA": [41.7, 44.8, 53.3]}, "optical_permittivity_along_a_b_c": {"PBEsol on the r²SCAN+rVV10 structure": [5.83, 5.86, 6.6], "PBEsol": [5.84, 5.85, 6.6], "LDA": [6.03, 6.05, 6.75]}, "along c (the most polarisable axis in PBEsol)": {"static_permittivity's_numerical_range": {"r²SCAN+rVV10": [42.3, 43.4], "PBEsol": [46.6, 48.0], "LDA": [45.9, 47.1]}, "permittivity_between_fields_of_±1_MV_per_cm": {"r²SCAN+rVV10": 42.7, "PBEsol": 47.1, "LDA": 46.4}, "polarisation_gained_in_each_field_uC_per_cm2": {"r²SCAN+rVV10": [3.67, 3.72], "PBEsol": [4.05, 4.12], "LDA": [3.99, 4.05]}, "energy_stored_in_each_field_J_per_cm3": {"r²SCAN+rVV10": [1.82, 1.85], "PBEsol": [2.01, 2.06], "LDA": [1.98, 2.03]}}, "soft_mode_along_a_b_c_per_cm": {"r²SCAN+rVV10": [120, 209, 278], "PBEsol": [114, 200, 267], "LDA": [118, 198, 275]}, "its_share_of_the_ions'_permittivity": {"r²SCAN+rVV10": [0.16, 0.22, 0.22], "PBEsol": [0.15, 0.19, 0.37], "LDA": [0.14, 0.25, 0.45]}, "the_cell's_lowest_and_highest_optical_vibration_per_cm": {"PBEsol": [101, 3098]}, "gap_eV": {"r²SCAN+rVV10": 2.95, "PBEsol": 2.59, "LDA": 2.58, "HSE06": 4.15, "dielectric-dependent hybrid": 4.08}, "dielectric-dependent_hybrid's_share_of_exact_exchange": 0.164, "space_group": {"r²SCAN+rVV10": "P1, whose arrangement is itself polar", "PBEsol": "P1, whose arrangement is itself polar", "LDA": "P1, whose arrangement is itself polar"}, "a_b_c_A": {"r²SCAN+rVV10": [4.571, 4.764, 3.022], "PBEsol": [4.566, 4.77, 3.013], "LDA": [4.496, 4.728, 2.988]}, "angles_deg": {"r²SCAN+rVV10": [89.6, 90.2, 89.7], "PBEsol": [89.6, 90.3, 89.7], "LDA": [89.6, 90.2, 89.8]}, "volume_per_formula_unit_A3": {"r²SCAN+rVV10": 32.9, "PBEsol": 32.81, "LDA": 31.76}, "mean_polar_shift_of_Ti_along_a_b_c_A": {"r²SCAN+rVV10": [-0.072, -0.024, -0.018], "PBEsol": [-0.076, -0.026, -0.017], "LDA": [-0.058, -0.021, -0.015]}, "polarisation_of_the_ions'_shifts_by_formal_charges_uC_per_cm2": {"r²SCAN+rVV10": 9.5, "PBEsol": 9.6, "LDA": 6.3}, "what_explains_them_in_r²SCAN+rVV10": {"by_element": {"Sc": {"mean_bond_A": 2.084, "shortest_bond_A": 2.04, "coordination": 5.9, "largest_shift_A": 0.05, "mean_PBEsol_born_charge_along_a_b_c_e": [4.15, 4.34, 4.9]}, "Ti": {"mean_bond_A": 1.938, "shortest_bond_A": 1.819, "coordination": 5.3, "largest_shift_A": 0.27, "mean_PBEsol_born_charge_along_a_b_c_e": [5.35, 5.45, 6.4]}, "O": {"largest_shift_A": 0.35, "mean_PBEsol_born_charge_along_a_b_c_e": [-2.64, -2.65, -3.06]}, "H": {"mean_bond_A": 0.984, "shortest_bond_A": 0.984, "coordination": 1.0, "largest_shift_A": 0.32, "mean_PBEsol_born_charge_along_a_b_c_e": [0.92, 0.55, 0.36]}}, "framework's_bonds": {"ideal": 48, "lost": 0, "new": 0}, "valence_edge": {"over_the_mean_potential_at_the_oxygen_cores_eV": 122.31, "elements'_shares": {"O": 0.96}}, "conduction_edge": {"over_the_mean_potential_at_the_oxygen_cores_eV": 125.27, "elements'_shares": {"Ti": 0.93, "O": 0.05}}}, "changes": {"from": "rutile TiO₂, stress-free", "1000 over the mean static permittivity": {"r²SCAN+rVV10": 20.7, "PBEsol": 20.3, "LDA": 17.3, "methods_agree_on_the_sign": "yes"}, "the permittivity between fields of ±1 MV/cm along the most polarisable axis": {"r²SCAN+rVV10": -261.3, "PBEsol": -367.9, "LDA": -225.6, "methods_agree_on_the_sign": "yes"}, "the gap, in eV": {"r²SCAN+rVV10": 0.74, "PBEsol": 0.72, "LDA": 0.74, "HSE06": 0.75, "dielectric-dependent hybrid": 1.08, "methods_agree_on_the_sign": "yes"}}, "r²SCAN+rVV10_structure": {"cell_A": [[4.581, 4.774, 0.005], [4.56, -4.753, -0.025], [-4.558, -0.03, -6.034]], "fractional_positions": {"Sc": "0.3696 0.8677 0.7455; 0.7528 0.7495 0.5042", "Ti": "0.1374 0.6172 0.2627; 0.8683 0.3640 0.7661; 0.2187 0.2500 0.4919; 0.6115 0.1601 0.2706; 0.0223 0.9774 0.0006; 0.4656 0.4795 0.9737", "O": "0.3500 0.1827 0.7464; 0.3839 0.5558 0.7426; 0.0472 0.7189 0.4777; 0.4347 0.7599 0.4798; 0.1472 0.3186 0.2563; 0.0939 0.9264 0.2509; 0.1956 0.5148 0.9988; 0.9051 0.0822 0.7721; 0.8707 0.6827 0.7720; 0.5574 0.2361 0.5074; 0.9394 0.2647 0.5005; 0.5956 0.4180 0.2322; 0.3134 0.9859 0.0214; 0.7158 0.0530 0.0155; 0.6587 0.8263 0.2257; 0.7973 0.4665 0.9956", "H": "0.7439 0.2004 0.0145; 0.8070 0.8448 0.2256"}}, "run_times": ["a search with the learned potential PET-MAD, 2 runs (26 atoms): 209 to 279 s each on 16 vCPUs (AMD EPYC, Intel Xeon).", "a search with the learned potential PET-MAD, 2 runs (26 atoms): 224 to 230 s each on 32 vCPUs (AMD EPYC).", "PBEsol relaxation in VASP, 14 runs (26 atoms): 121 to 527 s each on 16 vCPUs (AMD EPYC, Intel Xeon).", "PBEsol forces on displaced atoms in VASP, 19 runs (26 atoms): 563 to 1,515 s each on 16 vCPUs (AMD EPYC, Intel Xeon).", "r²SCAN+rVV10 relaxation in VASP, 2 runs (26 atoms): 803 to 1,077 s each on 16 vCPUs (AMD EPYC).", "PBEsol permittivity and Born charges by perturbation theory in VASP, 3 runs (26 atoms): 1,064 to 1,259 s each on 16 vCPUs (AMD EPYC).", "r²SCAN+rVV10 forces on displaced atoms in VASP, 11 runs (26 atoms): 616 to 1,284 s each on 16 vCPUs (AMD EPYC, Intel Xeon).", "r²SCAN+rVV10 relaxation under constant forces in VASP, 2 runs (26 atoms): 1,023 to 1,043 s each on 16 vCPUs (Intel Xeon).", "r²SCAN+rVV10 levels on a fine mesh in VASP (26 atoms): 811 s on 16 vCPUs (AMD EPYC).", "PBEsol relaxation under constant forces in VASP, 2 runs (26 atoms): 241 to 277 s each on 16 vCPUs (AMD EPYC).", "PBEsol levels on a fine mesh in VASP, 3 runs (26 atoms): 249 to 337 s each on 16 vCPUs (AMD EPYC).", "LDA relaxation in VASP, 2 runs (26 atoms): 258 to 393 s each on 16 vCPUs (AMD EPYC).", "LDA forces on displaced atoms in VASP, 9 runs (26 atoms): 115 to 1,156 s each on 16 vCPUs (AMD EPYC, Intel Xeon).", "LDA permittivity and Born charges by perturbation theory in VASP (26 atoms): 1,058 s on 16 vCPUs (AMD EPYC).", "LDA relaxation under constant forces in VASP, 2 runs (26 atoms): 174 to 238 s each on 16 vCPUs (AMD EPYC, Intel Xeon).", "LDA levels on a fine mesh in VASP (26 atoms): 306 s on 16 vCPUs (AMD EPYC).", "HSE06 single point in VASP, 2 runs (26 atoms): 420 to 635 s each on 32 vCPUs (AMD EPYC, Intel Xeon).", "dielectric-dependent hybrid single point in VASP (26 atoms): 689 s on 32 vCPUs (AMD EPYC)."]}